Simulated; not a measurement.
{"material": "amorphous SiO₂/largely crystalline HfO₂ with an oxide layer of 75% In and 25% Lu", "family": "dipole layers between amorphous silica and largely crystalline hafnia", "design": {"dopant": "In", "codopant": "Lu", "share": 25}, "added_cations_1e14_per_cm2": {"In": 5.44, "Lu": 1.81}, "method": "Learned potentials made this structure. NEP89 quenched the two films, and PET-MAD relaxed them, and then, with every mass set to 25 u, melted the middle of the stack at 5000 K, held it at 3200 K for 4.5 ps, cooled it to 1400 K in 9 ps and then to 100 K, and relaxed it. r²SCAN at 500 eV (PAW, Γ point, dipole correction) then relaxed it for up to 12 steps, towards 0.12 eV/Å. Atoms tagged 0 stayed where the potentials put them, and those tagged 2 moved as one body. The undoped stacks' and crystalline oxides' values were calculated beforehand in the DFT code, with the same PAW files. A threshold shift is the vacuum step of a blank, which is the same stack with a layer of HfO₂, less this stack's.", "check_against_measurements": "This method missed its check: for six elements, differences between mean shifts were 0.32 V off, where 0.25 was allowed and predicting no change gives 0.44. That supports a large change's direction, and not its size. The other quantities are unchecked. No measured shift was compared for In. No measured shift was compared for Lu.", "limits": "There is no silicon channel, gate metal or fixed charge, and the layer was put at the interface by hand. The potentials have no explicit long-range electrostatics. PET-MAD's energies favour large dipoles more than r²SCAN's do, so it probably exaggerates differences between layers. The slab's free faces can set its gap. The melt's height is fixed by an assumed volume for each oxide, which the added thickness mostly repeats.", "note": "This is one small glass. Its step scatters from glass to glass by 0.6 to 1.2 V, depending on the layer, so only the mean of many is a prediction. A state's shares are as the DFT code divides it among the atoms, and another division would give other shares.", "zero_of_the_shifts": "The blank only adds HfO₂ to HfO₂, which should shift nothing, yet its vacuum step lies 0.26 ± 0.05 V from that of the stack with no layer, for an unknown cause. So the zero of these shifts is unsure by about that much, and those from the blank were mostly more negative than the measured ones. This layer's mean shift is negative from the blank and positive from the stack with no layer, so the calculation doesn't show which way it moves a threshold.", "threshold_shift_of_all_cells_V": {"mean": -0.205, "standard_error": 0.072, "cells": 127, "mean_from_the_stack_with_no_layer": 0.057}, "r2SCAN": {"vacuum_step_hafnia_less_silica_eV": -1.396, "slab_gap_eV": 2.92, "highest_filled_state_shares": {"O": 0.95, "Si": 0.02, "Hf": 0.01, "In": 0.01, "Lu": 0.0}, "lowest_empty_state_shares": {"O": 0.55, "Si": 0.02, "Hf": 0.04, "In": 0.39, "Lu": 0.01}, "threshold_shift_V": 0.622, "largest_force_left_eV_per_angstrom": 0.112, "dopants": {"In": {"effective_coordination_number": 4.51, "oxygen_bond_angstrom": 2.12, "share_of_its_oxygens_on_Si": 0.32, "share_of_its_oxygens_on_Hf": 0.59}, "Lu": {"effective_coordination_number": 4.85, "oxygen_bond_angstrom": 2.198, "share_of_its_oxygens_on_Si": 0.45, "share_of_its_oxygens_on_Hf": 0.36}}, "Si_O_Si_bridges": 43, "oxygens_on_one_Si": 10, "O_O_bonds": 0}, "structure_from_the_learned_potentials": {"cell_angstrom": [10.5, 10.5, 29.0], "elements": "O O O O O O Si O O O O Si O Si O O O O O O Si Si O O O Si O O Si Si O O Si O O O Si Si O O O Si O Si O Si O O O O O Si Si Si O O Si Si O Si O Si O Si O O O Si O O O Si O O O Hf O O O Hf Hf Hf O O O Hf Hf O O O O O O O O O O O Hf O O Hf O Hf O Hf O O Hf Hf O O Hf O O Hf Hf Hf O O O O O Hf Hf Hf O O O O O O Hf O O O Hf Hf O O Hf Hf O O In O O In O Lu O O O In O In Lu O In In O O O O", "tags": "10001101011011010100010001101011110100110100101110011000110110110010001012112222121121221212222111111221211221212112211222212111121221121112221211111111111111111111", "positions_angstrom": [[1.266, 7.3, 13.091], [0.661, 9.747, 8.174], [6.392, 0.08, 5.909], [7.056, 6.276, 7.799], [9.596, 1.294, 11.782], [6.581, 4.338, 9.618], [3.548, 4.322, 8.42], [6.37, 0.639, 14.208], [1.014, 5.761, 5.551], [1.923, 8.126, 9.433], [2.977, 8.976, 11.975], [2.032, 4.522, 5.85], [4.512, 6.823, 11.602], [6.63, 9.326, 9.959], [0.21, 8.219, 6.056], [8.752, 2.032, 9.43], [8.786, 9.761, 6.898], [3.538, 5.292, 9.726], [6.623, 9.384, 8.323], [3.448, 2.837, 9.068], [7.683, 5.137, 8.73], [4.523, 8.439, 11.926], [4.848, 4.446, 7.451], [6.923, 8.059, 5.973], [3.56, 4.6, 5.198], [0.585, 7.162, 9.369], [4.941, 4.042, 11.606], [0.083, 6.417, 7.962], [1.756, 9.779, 9.333], [8.781, 2.547, 7.923], [7.253, 7.926, 10.492], [2.822, 4.933, 12.46], [0.641, 0.723, 11.926], [1.774, 1.764, 12.39], [0.452, 0.403, 5.795], [7.307, 5.047, 12.109], [10.4, 6.648, 6.352], [6.131, 1.59, 6.476], [0.781, 6.144, 10.675], [8.83, 9.53, 18.655], [1.228, 3.154, 5.401], [0.241, 6.354, 12.215], [7.602, 1.926, 7.035], [0.953, 1.858, 6.362], [9.259, 7.043, 12.107], [5.069, 4.354, 5.844], [9.798, 8.082, 9.796], [5.17, 9.27, 10.664], [7.109, 2.442, 11.375], [2.431, 1.623, 6.971], [10.278, 2.245, 7.416], [6.67, 2.122, 14.767], [8.27, 1.425, 10.846], [3.51, 1.493, 8.164], [5.62, 2.829, 5.524], [5.017, 1.381, 7.63], [8.669, 7.224, 10.593], [6.569, 3.963, 11.211], [8.871, 6.285, 5.866], [3.909, 5.362, 11.318], [1.023, 0.06, 10.505], [7.275, 6.494, 6.207], [8.646, 5.796, 9.839], [1.851, 8.883, 13.15], [2.263, 4.556, 7.462], [8.531, 4.134, 7.791], [7.54, 0.011, 10.571], [10.399, 9.663, 6.728], [6.222, 5.468, 5.452], [3.064, 0.186, 8.973], [0.616, 9.905, 12.916], [7.186, 9.444, 6.788], [9.362, 1.485, 18.064], [4.049, 10.271, 23.79], [2.344, 6.96, 18.214], [9.327, 7.854, 19.695], [9.285, 2.624, 21.788], [7.545, 7.831, 23.744], [7.551, 10.274, 23.792], [5.796, 3.872, 23.372], [5.821, 2.776, 19.746], [7.548, 1.214, 22.267], [9.61, 4.133, 17.783], [7.544, 1.468, 20.104], [4.047, 2.578, 23.739], [0.22, 10.439, 18.398], [4.051, 6.458, 22.266], [9.298, 0.094, 21.978], [0.14, 9.267, 16.677], [4.046, 5.022, 23.798], [4.476, 9.779, 16.524], [2.291, 2.618, 21.787], [0.551, 5.018, 23.802], [9.293, 7.872, 21.787], [5.8, 0.095, 21.975], [7.459, 3.84, 19.199], [5.463, 6.951, 17.944], [4.004, 9.197, 19.881], [2.376, 2.851, 19.526], [7.509, 7.056, 20.138], [0.671, 1.456, 19.924], [5.801, 9.123, 23.364], [5.794, 2.622, 21.784], [3.95, 5.608, 18.367], [7.546, 5.023, 23.802], [9.441, 2.891, 19.528], [4.162, 4.014, 19.672], [0.541, 2.576, 23.743], [9.295, 3.873, 23.377], [5.723, 7.989, 19.643], [5.8, 5.342, 21.982], [3.997, 1.452, 20.16], [7.548, 6.462, 22.272], [4.05, 6.676, 20.147], [3.65, 6.396, 15.725], [2.302, 9.12, 23.365], [0.552, 6.456, 22.27], [7.456, 0.606, 17.959], [6.996, 7.817, 15.406], [2.307, 7.867, 21.78], [7.541, 2.58, 23.745], [4.055, 7.829, 23.738], [9.3, 5.346, 21.99], [2.255, 8.221, 19.759], [4.048, 1.209, 22.265], [0.547, 5.518, 18.08], [0.504, 6.637, 20.04], [0.461, 9.185, 19.955], [2.913, 1.784, 17.808], [0.557, 7.826, 23.737], [6.149, 9.721, 18.774], [2.3, 5.34, 21.98], [9.299, 9.125, 23.37], [2.359, 4.355, 17.856], [9.42, 6.907, 17.913], [0.549, 10.267, 23.796], [5.846, 9.486, 15.09], [4.166, 0.114, 18.381], [0.653, 3.994, 19.724], [2.296, 0.092, 21.976], [0.547, 1.208, 22.269], [2.297, 3.872, 23.372], [2.215, 9.702, 18.185], [5.801, 7.871, 21.78], [3.815, 3.073, 16.401], [2.512, 3.53, 14.862], [0.873, 6.297, 16.138], [7.616, 4.058, 17.114], [5.61, 1.631, 18.13], [2.12, 8.262, 16.399], [5.265, 4.453, 17.147], [7.545, 10.028, 16.314], [5.232, 8.664, 13.349], [8.505, 4.691, 13.708], [7.57, 5.277, 15.491], [5.71, 6.239, 15.812], [3.368, 2.905, 13.066], [5.12, 2.79, 14.677], [8.768, 8.336, 16.482], [1.987, 5.51, 14.581], [2.506, 9.051, 14.565], [0.031, 5.096, 13.241], [7.843, 2.812, 13.945], [7.219, 2.15, 16.343]]}, "structure_after_r2SCAN": {"cell_angstrom": [10.5, 10.5, 29.0], "elements": "O O O O O O Si O O O O Si O Si O O O O O O Si Si O O O Si O O Si Si O O Si O O O Si Si O O O Si O Si O Si O O O O O Si Si Si O O Si Si O Si O Si O Si O O O Si O O O Si O O O Hf O O O Hf Hf Hf O O O Hf Hf O O O O O O O O O O O Hf O O Hf O Hf O Hf O O Hf Hf O O Hf O O Hf Hf Hf O O O O O Hf Hf Hf O O O O O O Hf O O O Hf Hf O O Hf Hf O O In O O In O Lu O O O In O In Lu O In In O O O O", "tags": "10001101011011010100010001101011110100110100101110011000110110110010001012112222121121221212222111111221211221212112211222212111121221121112221211111111111111111111", "positions_angstrom": [[1.261, 7.281, 13.049], [0.661, 9.747, 8.174], [6.392, 0.08, 5.909], [7.056, 6.276, 7.799], [9.533, 1.271, 11.779], [6.566, 4.335, 9.591], [3.548, 4.322, 8.42], [6.442, 0.58, 14.056], [1.014, 5.761, 5.551], [1.91, 8.139, 9.439], [2.935, 8.962, 11.883], [2.032, 4.522, 5.85], [4.474, 6.797, 11.568], [6.615, 9.314, 9.947], [0.21, 8.219, 6.056], [8.743, 2.047, 9.436], [8.786, 9.761, 6.898], [3.509, 5.309, 9.697], [6.623, 9.384, 8.323], [3.448, 2.837, 9.068], [7.683, 5.137, 8.73], [4.477, 8.415, 11.838], [4.848, 4.446, 7.451], [6.923, 8.059, 5.973], [3.56, 4.6, 5.198], [0.58, 7.168, 9.36], [4.9, 4.025, 11.544], [0.083, 6.417, 7.962], [1.75, 9.791, 9.332], [8.781, 2.547, 7.923], [7.248, 7.932, 10.51], [2.784, 4.886, 12.408], [0.575, 0.704, 11.894], [1.703, 1.732, 12.389], [0.452, 0.403, 5.795], [7.238, 5.04, 12.093], [10.4, 6.648, 6.352], [6.131, 1.59, 6.476], [0.773, 6.135, 10.646], [8.81, 9.444, 18.512], [1.228, 3.154, 5.401], [0.243, 6.33, 12.183], [7.602, 1.926, 7.035], [0.953, 1.858, 6.362], [9.254, 7.013, 12.1], [5.069, 4.354, 5.844], [9.787, 8.078, 9.796], [5.128, 9.243, 10.586], [7.046, 2.429, 11.341], [2.431, 1.623, 6.971], [10.278, 2.245, 7.416], [6.712, 2.06, 14.632], [8.224, 1.424, 10.83], [3.51, 1.493, 8.164], [5.62, 2.829, 5.524], [5.017, 1.381, 7.63], [8.658, 7.22, 10.592], [6.528, 3.955, 11.177], [8.871, 6.285, 5.866], [3.873, 5.343, 11.285], [0.984, 0.118, 10.451], [7.275, 6.494, 6.207], [8.636, 5.792, 9.845], [1.822, 8.866, 13.071], [2.263, 4.556, 7.462], [8.531, 4.134, 7.791], [7.493, 0.016, 10.554], [10.399, 9.663, 6.728], [6.222, 5.468, 5.452], [3.064, 0.186, 8.973], [0.56, 9.843, 12.81], [7.186, 9.444, 6.788], [9.35, 1.384, 17.91], [4.031, 10.175, 23.616], [2.335, 6.858, 18.054], [9.307, 7.763, 19.524], [9.267, 2.529, 21.614], [7.527, 7.735, 23.57], [7.533, 10.178, 23.618], [5.778, 3.776, 23.198], [5.796, 2.681, 19.581], [7.53, 1.118, 22.093], [9.596, 4.029, 17.634], [7.513, 1.371, 19.926], [4.028, 2.482, 23.565], [0.201, 10.339, 18.23], [4.033, 6.363, 22.092], [9.28, -0.001, 21.804], [0.114, 9.146, 16.526], [4.027, 4.926, 23.624], [4.497, 9.74, 16.372], [2.273, 2.522, 21.613], [0.533, 4.922, 23.628], [9.275, 7.776, 21.613], [5.782, -0.0, 21.801], [7.439, 3.756, 19.062], [5.432, 6.879, 17.77], [3.982, 9.093, 19.72], [2.352, 2.757, 19.373], [7.489, 6.971, 19.963], [0.654, 1.353, 19.769], [5.782, 9.028, 23.19], [5.776, 2.526, 21.61], [3.932, 5.511, 18.21], [7.528, 4.927, 23.628], [9.425, 2.79, 19.367], [4.147, 3.914, 19.51], [0.523, 2.48, 23.569], [9.277, 3.777, 23.203], [5.706, 7.897, 19.476], [5.782, 5.247, 21.808], [3.986, 1.355, 19.998], [7.53, 6.366, 22.098], [4.044, 6.574, 19.98], [3.63, 6.349, 15.551], [2.284, 9.025, 23.191], [0.534, 6.36, 22.096], [7.439, 0.514, 17.809], [6.985, 7.747, 15.197], [2.289, 7.772, 21.606], [7.522, 2.484, 23.571], [4.037, 7.733, 23.564], [9.281, 5.25, 21.816], [2.234, 8.126, 19.59], [4.03, 1.114, 22.091], [0.526, 5.417, 17.934], [0.486, 6.539, 19.87], [0.445, 9.085, 19.78], [2.873, 1.676, 17.667], [0.538, 7.731, 23.563], [6.125, 9.642, 18.636], [2.282, 5.244, 21.806], [9.281, 9.029, 23.196], [2.339, 4.259, 17.719], [9.393, 6.803, 17.755], [0.531, 10.172, 23.622], [5.872, 9.448, 14.952], [4.142, 0.014, 18.233], [0.631, 3.894, 19.578], [2.278, -0.004, 21.802], [0.529, 1.112, 22.095], [2.279, 3.776, 23.198], [2.2, 9.6, 18.013], [5.783, 7.775, 21.606], [3.868, 2.92, 16.289], [2.545, 3.425, 14.78], [0.846, 6.199, 16.006], [7.597, 3.98, 16.978], [5.568, 1.558, 17.95], [2.095, 8.167, 16.242], [5.251, 4.38, 16.984], [7.557, 9.923, 16.181], [5.193, 8.658, 13.241], [8.502, 4.679, 13.627], [7.566, 5.242, 15.398], [5.69, 6.191, 15.666], [3.367, 2.822, 12.972], [5.154, 2.702, 14.539], [8.755, 8.207, 16.302], [1.988, 5.391, 14.493], [2.485, 9.107, 14.471], [0.033, 5.053, 13.176], [7.901, 2.785, 13.861], [7.224, 2.065, 16.215]]}, "run_times": ["melt and quench of 2 cells with the learned potential PET-MAD, 64 runs (164 atoms): 2,206 to 5,253 s each on 4 vCPUs (AMD EPYC, Intel Xeon).", "r²SCAN relaxation, 128 runs (164 atoms): 121 to 874 s each on 16 vCPUs (AMD EPYC, Intel Xeon).", "HSE06 single point, 4 runs (164 atoms): 380 to 559 s each on 16 vCPUs (AMD EPYC)."]}